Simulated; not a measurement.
{"formula": "Zr2V3Mn", "space_group": "R-3m", "property": "relaxed structure and formation energy", "method": {"name": "r²SCAN", "program": "dft", "known_error": "On magnetic metals in our tests, it missed measured formation enthalpies by 0.08 eV per atom and volumes by 2% on average. Its competing phases and elements may have used any of our builds. Put on one zero, their energies agreed within 0.13 meV per atom in nine of ten, but about one magnetic run in fifty ended in another state."}, "notes": ["A learned potential took the relaxation's first steps, and DFT finished it. No distortion of lower symmetry was looked for, except any that an order of spins or orbitals brings, so the crystal may be unstable against one.", "The hull is built from a list of measured and predicted phases of these elements, in the same method. Most of those were relaxed by a learned potential and then loosely by DFT, which in a few left the potential's cell as it was.", "In our tests the cohesive energies of 22 transition metals missed by 0.4 eV per atom on average, and a compound carries its elements' errors in proportion.", "The states at the Fermi level are averaged over about 0.1 eV.", "The formation energy is relative to ω-Zr (lower in r²SCAN than its usual form), bcc V and antiferromagnetic δ-Mn (lower in r²SCAN than its usual form).", "Our list of phases has no other structure of this formula, so none was compared.", "r²SCAN can give a metal moments that are too large, or that the real one lacks, and can choose the wrong order."], "values": {"formation_energy_eV_per_atom": -0.065, "energy_above_hull_meV_per_atom": 13, "cohesive_energy_eV_per_atom": 4.84, "band_gap_eV": 0.0, "states_at_fermi_level_per_eV_per_atom": 0.8, "unenhanced_sommerfeld_coefficient_mJ_per_K2_per_mol_of_atoms": 1.9, "density_g_per_cm3": 6.47, "volume_Å3_per_atom": 16.69, "magnetic_order": "ferrimagnetic", "kind_of_order_is_decided_in_this_method": true, "net_moment_μB_per_formula_unit": 1.71, "dimensions_of_bonding": 3, "is_polar": false, "nearest_neighbours_Å": {"V–Mn": 2.58, "Zr–V": 3.02}, "neighbours": {"Zr": "9 V (3 at 3.02 and 6 at 3.06 Å), 3 Mn at 3.08 Å and 4 Zr (1 at 3.14 and 3 at 3.21 Å)", "V": "2 Mn at 2.58 Å, 4 V at 2.63 Å and 6 Zr (2 at 3.02 and 4 at 3.06 Å) [icosahedron]", "Mn": "6 V at 2.58 Å and 6 Zr at 3.08 Å [icosahedron]"}, "lowest_mixture_of_other_formulas": [{"formula": "ZrVMn", "space_group": "Imma", "share_of_atoms": 0.5, "formation_energy_eV_per_atom": -0.156, "structure_is_from": "OQMD"}, {"formula": "V", "share_of_atoms": 0.333}, {"formula": "Zr", "share_of_atoms": 0.167}], "energy_above_that_mixture_meV_per_atom": 13}, "structure": {"cell": {"a": 5.261, "c": 12.534}, "sites": [["Zr", "6c", 0, 0, 0.3749], ["V", "9d", 0.5, 0, 0.5], ["Mn", "3a", 0, 0, 0]], "relaxed_in": "r²SCAN", "before_relaxation": {"source": "a calculated one from the Alexandria database", "space_group": "R-3m", "cell": {"a": 5.274, "c": 11.974}, "sites": [["Zr", "6c", 0, 0, 0.3738], ["V", "9d", 0.5, 0, 0.5], ["Mn", "3a", 0, 0, 0]]}}, "notes_on_the_results": {"notes": ["The relaxed crystal is itself among the listed phases, one built by analogy with a form of Zr₂V₃Fe."]}, "run_times": {"relaxation_and_ground_state": ["The learned potential PET-OMat, first guess at the structure, which DFT may not use (6 atoms): 12 s on 4 vCPUs (Intel Xeon).", "r²SCAN single point, 8 runs (spin-polarised): from 15 s (6 atoms, 108 k-points) to 2.8 min (6 atoms, 484 k-points, light settings) on 4 vCPUs (AMD EPYC), summing to 13 min.", "r²SCAN single point, 4 runs (12 atoms, 256 k-points, spin-polarised, light settings): 35 s to 3.5 min each on 16 vCPUs (AMD EPYC), summing to 6.1 min.", "r²SCAN relaxation (6 atoms, 500 k-points, 6 steps): 15 s on 4 vCPUs (AMD EPYC).", "r²SCAN relaxation, 4 runs (6 atoms, spin-polarised): from 8 s (7×7×7 k-mesh, 2 steps) to 14 s (7×7×7 k-mesh, 7 steps) on 16 vCPUs (AMD EPYC), summing to 44 s.", "r²SCAN single point, 13 runs: from 8 s (6 atoms, 8×8×8 k-mesh, light settings) to 77 s (12 atoms, 242 k-points, spin-polarised, light settings) on 4 vCPUs (AMD EPYC), summing to 5.5 min.", "r²SCAN single point, 4 runs (spin-polarised, light settings): from 12 s (6 atoms, 484 k-points) to 48 s (12 atoms, 256 k-points) on 16 vCPUs (AMD EPYC), summing to 1.8 min.", "r²SCAN single point with band energies (6 atoms, 1,024 k-points, bands at 247 k-points, spin-polarised): 11 s on 16 vCPUs (AMD EPYC).", "Together these used 3.6 vCPU-hours."]}}